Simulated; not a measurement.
{"formula": "Mg2Ga2Te5", "space_group": "P-3m1", "property": "electric field gradients and quadrupole couplings", "method": {"name": "r²SCAN+rVV10", "program": "dft", "known_error": "In our tests on 74 crystals, 83 quadrupole couplings of various elements lay typically 10% from the measured ones, and within 25% four times in five, though small ones can be far off."}, "notes": ["The gradients are for atoms at rest. Vzz is the tensor's principal value of largest size. A coupling is the size of eQVzz/h, for the isotope's tabulated quadrupole moment Q (Stone, IAEA, INDC(NDS)-0833, 2021). A site's number counts its element's sites in the structure's order.", "Spin–orbit coupling is left out, which can move the gradients at and beside Te. In our tests it moved some heavy elements' by next to nothing, and Bi's in Bi₂Se₃ by over half.", "The remaining notes are on the crystal's structure and ground state.", "The ground state's two gaps alone don't show whether spin–orbit coupling has inverted the bands.", "With spin–orbit coupling a gap in r²SCAN+rVV10 is usually too narrow, unless the bands are inverted, so it needn't be nearer the real one than the gap without."], "caution": "The crystal's structure or ground state is in some doubt; see the notes after the results.", "structure": {"cell": {"a": 4.216, "c": 17.342}, "sites": [["Mg", "2d", "1/3", "2/3", 0.1], ["Ga", "2d", "1/3", "2/3", 0.6683], ["Te", "1a", 0, 0, 0], ["Te", "2d", "1/3", "2/3", 0.3998], ["Te", "2d", "1/3", "2/3", 0.814]], "relaxed_in": "r²SCAN+rVV10", "starting_structure": "a calculated one, made by putting other elements into a structure from the Materials Project or the Crystallography Open Database and relaxing it with the learned potential PET-OMat"}, "values": {"sites": {"Mg": {"Vzz_1e21_V_per_m2": 0.084, "asymmetry": 0.0, "isotope": "25Mg", "quadrupole_coupling_size_MHz": 0.406, "highest_NQR_line_MHz": 0.122}, "Ga": {"Vzz_1e21_V_per_m2": -5.19, "asymmetry": 0.0, "Vzz_axis": "along c (towards a neighbouring Te)", "isotope": "69Ga", "quadrupole_coupling_size_MHz": 21.4, "highest_NQR_line_MHz": 10.7}, "Te1": {"Vzz_1e21_V_per_m2": 3.02, "asymmetry": 0.0}, "Te2": {"Vzz_1e21_V_per_m2": -25.7, "asymmetry": 0.0}, "Te3": {"Vzz_1e21_V_per_m2": 47.5, "asymmetry": 0.0}}}, "ground_state": {"method": "r²SCAN+rVV10", "program": "dft", "energy_above_hull_meV_per_atom": 26, "magnetic_order": "none"}, "notes_on_the_results": {"notes": ["By Löwdin's projections, Ga's p orbital along the axis of Vzz holds 0.66 electrons, and the two across it 0.60 each on average. These counts move charge from anions to cations, so they compare only between sites with like neighbours, and to about 0.03 electron. In our tests an imbalance of under 0.2 electron followed the gradient poorly.", "The remaining notes are on the crystal's structure and ground state.", "In r²SCAN+rVV10, a gap as narrow as this crystal's is often half the real one, or less."]}, "run_times": {"this_property": ["r²SCAN+rVV10 single point with electric field gradients (9 atoms, 225 k-points): 19 s on 4 vCPUs (AMD EPYC).", "r²SCAN+rVV10 single point (9 atoms, 225 k-points): 28 s on 4 vCPUs (AMD EPYC).", "Together these used 3.1 vCPU-minutes."]}}